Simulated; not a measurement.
{"formula": "BN", "space_group": "P-6m2", "property": "one free layer's structure and bands, and the energy to peel it off the crystal", "method": {"name": "r²SCAN+rVV10, with HSE06 for the gap that is marked so", "program": "dft", "known_error": "In our tests its exfoliation energies lay within the wide scatter of measurements for three crystals and 35% under the one measurement for a fourth, the gaps of 11 monolayers were on average a fifth narrower than tunnelling spectra give on a substrate (which itself narrows them), and the ionisation energies of three dichalcogenides were within 0.15 eV of the usual values on a substrate, so that with the narrow gaps their affinities came out 0.4 to 0.6 eV too large, while wide-gap BN's ionisation energy was 1.5 eV too small. Those tests were all without HSE06."}, "notes": ["The layer's values leave out spin–orbit coupling.", "The shortest contact between the crystal's layers is B–N.", "The layer was relaxed with about 14 Å of vacuum between its images, keeping its symmetry, and wasn't tested for distortions or unstable vibrations. Its cell is converged to about 0.3% by its stress, with any steps made between relaxations in fixed cells.", "The space group and the ground state are the bulk crystal's, as are the sizes of the errors in the later notes, though their warnings about the method hold for the layer too.", "The remaining notes are on the crystal's structure and ground state.", "The gap in r²SCAN+rVV10 is typically 20 to 30% too narrow, by our tests."], "caution": "Some of these results are doubtful; see the notes after them.", "structure": {"free_layer": {"layer_group_in_its_standard_setting": "p-6m2", "cell": {"a": 2.5, "b": 2.5, "gamma": 120.0}, "columns": ["element", "x", "y", "height_Å"], "atoms": [["B", 0.6667, 0.3333, 0.0], ["N", 0.0, 0.0, 0.0]], "relaxed_in": "r²SCAN+rVV10"}, "bulk_crystal": {"cell": {"a": 2.5, "c": 6.508}, "sites": [["B", "1a", 0, 0, 0], ["B", "1d", "1/3", "2/3", 0.5], ["N", "1b", 0, 0, 0.5], ["N", "1e", "2/3", "1/3", 0]], "relaxed_in": "r²SCAN+rVV10", "starting_structure": "a calculated one from the Alexandria database"}}, "values": {"exfoliation_energy_meV_per_Å2": 22.1, "exfoliation_energy_meV_per_atom": 60, "layer_band_gap_eV": 5.2, "layer_gap_is_direct": false, "layer_least_direct_gap_eV": 5.36, "layer_valence_top_at": "K", "layer_conduction_bottom_at": "Γ", "layer_band_gap_hse06_eV": 5.65, "layer_ionisation_energy_eV": 6.04, "layer_electron_affinity_eV": 0.84, "layer_magnetic_order": "none", "layer_thickness_between_outermost_nuclei_Å": 0.0, "layer_strain_when_freed_percent": 0.0, "layer_spacing_in_the_crystal_Å": 3.25, "shortest_contact_between_layers_Å": 3.25}, "ground_state": {"method": "r²SCAN+rVV10", "program": "dft", "energy_above_hull_meV_per_atom": 0, "magnetic_order": "none"}, "notes_on_the_results": {"notes": ["Where the edges lie is less sure than the gap, since other valleys may come close.", "In HSE06, by the DFT code, at the same positions and without spin–orbit coupling, the layer's gap is 5.65 eV, indirect by 0.46 eV. The crystal's gap in HSE06 is 5.67 eV.", "The lowest empty level lies so near the vacuum's that it may be a diffuse state, which spreads out from the layer's faces. Its depth, and so the gap and the affinity, can depend much on the functional."]}, "run_times": {"this_property": ["r²SCAN+rVV10 single point, 4 runs: from 5 s to 7 s (both of those: 4 atoms, 405 k-points) on 4 vCPUs (AMD EPYC), summing to 22 s.", "r²SCAN+rVV10 relaxation in a fixed cell, 4 runs (2 atoms, 81 k-points, cell with vacuum, 2 steps): 4 to 5 s each on 4 vCPUs (AMD EPYC), summing to 18 s.", "r²SCAN+rVV10 single point with band energies, 2 runs (2 atoms, 81 k-points, cell with vacuum): 4 s (bands at 9 k-points) and 7 s (bands at 79 k-points) on 4 vCPUs (AMD EPYC).", "HSE06 single point with band energies, 2 runs: 6 s (4 atoms, 192 k-points, bands at 4 k-points) and 8 s (2 atoms, 128 k-points, bands at 2 k-points, cell with vacuum) on 16 vCPUs (AMD EPYC).", "Together these used 7.1 vCPU-minutes."]}}